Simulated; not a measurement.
{"formula": "Sr4Ru6O18Cl", "space_group": "I23", "property": "magnetic ground state among collinear orders", "method": {"name": "r²SCAN", "program": "dft", "known_error": "On oxides and halides that come out as metals without a U in our tests, it told rightly whether a magnet has a net moment or is an antiferromagnet in 25 of 44, and gave moments to 32 of 38 that have no magnetic order. Its competing phases and elements may have used any of our builds. Put on one zero, their energies agreed within 0.13 meV per atom in nine of ten, but about one magnetic run in fifty ended in another state."}, "notes": ["The moments are spins alone, and a site's is that within a sphere whose radius is about 0.4 of its atom's shortest bond. That holds only a third to three quarters of a 4d or 5d ion's spin.", "A label such as O1 counts that element's sites, in the structure's order.", "The polarisation is averaged over about 0.1 eV.", "Without a U, r²SCAN can turn an insulating oxide or halide with moments into a metal.", "r²SCAN can give a metal moments that are too large, or that the real one lacks, and can choose the wrong order."], "caution": "Some of these results are doubtful; see the notes after them.", "structure": {"cell": {"a": 9.264}, "sites": [["Sr", "8c", 0.1851, 0.1851, 0.1851], ["Ru", "12e", 0.1611, 0.5, 0], ["Cl", "2a", 0, 0, 0], ["O", "12d", 0.367, 0, 0], ["O", "24f", 0.023, 0.2881, 0.6644]], "relaxed_in": "r²SCAN", "starting_structure": "a calculated one from the Materials Project"}, "values": {"magnetic_order": "ferrimagnetic", "kind_of_order_is_decided_in_this_method": false, "net_moment_μB_per_formula_unit": 0.83, "magnetisation_T": 0.024, "site_moments_μB": {"Ru": [1.39, -1.28], "O1": [0.06, 0.02], "O2": [0.15, -0.15, 0.07, -0.07]}, "spin_polarisation_at_fermi_level_percent": 12, "list_of_orders": [{"order": "the ground state's order (spins opposed in all of the Ru–Ru pairs at 2.89 Å, half at 3.51 Å, all at 6.39 Å and all at 6.79 Å)", "energy_meV_per_magnetic_atom": -36}, {"order": "spins opposed in all of the Ru–Ru pairs at 2.89 Å, half at 3.51 Å, 1/3 at 6.39 Å and half at 6.79 Å", "energy_meV_per_magnetic_atom": -34}, {"order": "spins opposed in 2/3 of the Ru–Ru pairs at 2.89 Å, half at 3.51 Å, 2/3 at 6.39 Å and half at 6.79 Å", "energy_meV_per_magnetic_atom": -33}, {"order": "spins opposed in 2/3 of the Ru–Ru pairs at 2.89 Å, half at 3.51 Å, 2/3 at 6.39 Å and 2/3 at 6.79 Å", "energy_meV_per_magnetic_atom": -29}, {"order": "parallel spins", "energy_meV_per_magnetic_atom": 0}]}, "ground_state": {"method": "r²SCAN", "program": "dft", "energy_above_hull_meV_per_atom": 0}, "notes_on_the_results": {"notes": ["By their coarse meshes of k-points, the list's energies can be several meV off.", "The magnetic order is undecided, since the lowest states are too close to rank with confidence. One of them has opposed spins and no net moment, and the values are for another. Spins are opposed in all of the Ru–Ru pairs at 2.98 Å and in half at 3.48 Å.", "This is the lowest state found from 14 collinear starts. The list's distances and energies, per Ru, are from rougher runs with fewer k-points, on the structure relaxed from parallel spins. With the two compared states relaxed and with the full k-points, this state lies 72 meV per Ru below parallel spins. The list leaves out further states, from −27 up.", "In its magnetic order, a distortion strains the crystal by up to 0.3% and shifts atoms by up to 0.01 Å, which is averaged out in the structure that is given. Before that averaging, Ru has 6 O at 1.93 to 1.98 Å.", "It isn't a half-metal: the minority spin has a gap of 0.52 eV, but the Fermi level lies 0.08 eV above it.", "The ground state leaves out spin–orbit coupling, which is strong on Ru, and can change or remove the moments, and with them the order and any gap."]}}